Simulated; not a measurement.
{"material": "A free film of α (corundum, R-3c) Al2O3 with (01-12) faces, 8 layers of cations thick, at -2% biaxial strain, bare", "series": ["A free film of α (corundum, R-3c) Al2O3 with (01-12) faces, 8 layers of cations thick, bare. What changes is the strain."], "method": "Plane-wave PAW DFT in VASP 6.6.1, with static nuclei and a 600 eV cutoff, on a neutral periodic film of Al16O24 with 14 Å of vacuum and a dipole correction. It was cut from the crystal's r²SCAN+rVV10 structure (indexed on a cell of 4.750, 4.750 and 12.963 Å at 90.0°, 90.0° and 120.0°), with a face of 4.655 × 5.015 Å at 90.0°. Energies are on a 3×3 k-mesh. Levels are on a 4×4 one with Γ, which can miss a band's edge, and so are HSE06's energies, as differences from r²SCAN+rVV10's. One-shot HSE06 is HSE06's energy and levels on r²SCAN+rVV10's orbitals, without self-consistency. There is no vibrational energy, substrate or electrode. The learned potential PET-MAD, with an electrostatic term of ours, relaxed 300 arrangements of a face on 2 cuts of the crystal, with the inside held, and then 15 whole films. It also relaxed 1 start made from the forms that like films take at another thickness or strain, in a smaller cell or in a like compound. With steps from PET-MAD, r²SCAN+rVV10 relaxed 1 structure. No larger cell was searched, and no other phase unless this film or a like one fell into it. Every atom was free, with no symmetry. The other functionals' values are single points on that structure and on its crystal's. By our own marks, a film keeps its phase if at most a twentieth of its middle layers' bonds break, as few are new, and as vectors they lie within 0.35 Å of the crystal's on average. A bond that moves by over 1.2 Å counts as broken.", "known_errors": ["r²SCAN+rVV10's bare surface energies, as means over Wulff shapes, against 17 measured on oxides, nearly all by calorimetry on powders: 28% off on average (our mark is 25%), and 7 are too large in size; the changes between them are 79% off (mark 50%), and 37 of 49 go the right way. This missed our marks. The measurements disagree too: monoclinic ZrO2 has 3.45 J/m² by its heat of solution (Radha et al., 2009), and 1.93 by that of adsorbing water (Drazin and Castro, 2015).", "r²SCAN+rVV10's shifts of the outer atoms, against 18 from diffraction on TiO2, Al2O3, MgO and ZnO: 64% off on average (our mark is 40%), and 12 are too large in size; 16 of 18 have the right sign. This missed our marks.", "The crystals' ionisation energies in HSE06, one-shot or self-consistent, against 9 from photoemission on oxides and GaN: 7% off on average (our mark is 10%), and 3 are too large in size; the changes between them are 71% off (mark 50%), and 24 of 27 go the right way. This missed our marks.", "A search with twice the effort, from another seed, found a lower form, by over 0.02 J/m², in 0 of 40 bare films that keep their phase. The largest gain was 0.00 J/m², or 0% of their mean surface energy.", "The records give the forms so found, but a film with no such start may have missed as much.", "In PBEsol, Quantum ESPRESSO's energies for each area differ from VASP's by 1.1% on average, in 82 of our bare films.", "On average over the 27 of our bare Al2O3 films that had both, one-shot HSE06 differs from self-consistent HSE06 by 0.2% in the energy for each area, +0.06 eV (+0.8%) in the ionisation energy and -0.01 eV (-0.2%) in the gap."], "thickness_at_the_crystal's_density_nm": 1.41, "r²SCAN+rVV10_phase": "Of the 64 bonds that its middle has as cut, it has broken 0, and it has made 0 new. As vectors they lie 0.04 Å from the crystal's. The coordination there is 5.8. So it keeps its phase.", "energies": {"about": "The film's energy over that of its crystal under the same strain, for the area of its two faces, so it's their mean.", "surface_energy_J_per_m2": {"r²SCAN+rVV10": 2.246, "r²SCAN": 2.006, "PBEsol": 1.882, "LDA": 2.083, "one-shot HSE06": 1.849, "spread_as_percent_of_the_main_value": 18}, "the_compound's_usual_phase": "α (corundum, R-3c)", "the_film's_energy_over_that_phase's_crystal_meV_per_cation": {"r²SCAN+rVV10": 436.2, "r²SCAN": 396.1, "PBEsol": 381.1, "LDA": 398.7, "one-shot HSE06": 366.2}, "its_own_crystal's_part_of_that_meV_per_cation": {"r²SCAN+rVV10": 27.1, "r²SCAN": 30.8, "PBEsol": 38.3, "LDA": 19.4, "one-shot HSE06": 29.3}}, "r²SCAN+rVV10_stress": {"about": "The film's stress beyond its crystal's, as the mean of its two faces. It's positive where a face would shrink, and x is along the cell's first axis.", "surface_stress_N_per_m": {"xx": 0.17, "yy": 1.25, "xy": 0.0}, "the_crystal's_own_GPa": {"xx": -10.51, "yy": -10.69, "xy": -0.01}}, "levels_eV": {"the_top's_vacuum_over_the_bottom's": {"r²SCAN+rVV10": 0.0, "r²SCAN": 0.0, "PBEsol": 0.0, "LDA": 0.0}, "about_the_edges": "Against the vacuum beside each face. The film's own edges are its last filled and first empty levels, wherever in the film they lie. The crystal's edges are those of the bulk, placed by the mean potential at the middle layers' cations, so they leave out surface states and confinement.", "the_film's_own_edges": {"r²SCAN+rVV10": {"top": {"ionisation_energy": 6.54, "electron_affinity": 1.67}, "bottom": {"ionisation_energy": 6.54, "electron_affinity": 1.68}, "gap": 4.87}, "one-shot HSE06": {"top": {"ionisation_energy": 7.44, "electron_affinity": 1.54}, "bottom": {"ionisation_energy": 7.44, "electron_affinity": 1.54}, "gap": 5.9}}, "the_crystal's_edges": {"r²SCAN+rVV10": {"top": {"ionisation_energy": 7.27, "electron_affinity": -0.18}, "bottom": {"ionisation_energy": 7.28, "electron_affinity": -0.18}, "gap": 7.45}, "one-shot HSE06": {"top": {"ionisation_energy": 8.09, "electron_affinity": -0.33}, "bottom": {"ionisation_energy": 8.09, "electron_affinity": -0.32}, "gap": 8.42}}}, "r²SCAN+rVV10_structure": {"about": "Coordinations are Hoppe's effective ones, with their weighted bond lengths. An anion's charge is Bader's, with its hydrogens'. A face's anions are those down to 1.2 Å under its outer layer of cations.", "space_group_within_0.05_A": "P2_1/c", "its_cut_leaves_two_like_faces": true, "the_crystal": {"coordination": 5.8, "bond_A": 1.881, "bader_charge_e": 2.52, "anions": ["6 O on 4 cations at 1.89 Å, -1.68 e"]}, "layers_of_cations_from_the_top": {"coordination": [4.8, 5.9, 5.8, 5.7, 5.7, 5.8, 5.9, 4.8], "bond_A": [1.837, 1.893, 1.876, 1.88, 1.88, 1.876, 1.893, 1.837], "bader_charge_e": [2.5, 2.51, 2.52, 2.52, 2.52, 2.52, 2.51, 2.5]}, "spacings_between_them_A": [1.327, 2.112, 1.457, 2.059, 1.457, 2.112, 1.327], "their_changes_from_the_crystal's_percent": [-9.7, 2.5, -0.8, 0.0, -0.8, 2.5, -9.7], "each_face's_anions_and_any_foreign_ones_inside": {"top": ["2 O on 3 cations at 1.84 Å, -1.64 e", "2 O on 4 cations at 1.90 Å, -1.68 e"], "bottom": ["2 O on 3 cations at 1.84 Å, -1.64 e", "2 O on 4 cations at 1.90 Å, -1.68 e"]}, "cell_A": [[4.655, 0.0, 0.0], [0.0, 5.015, 0.0], [0.0, 0.0, 26.7]], "fractional_positions": {"O": "0.3441 0.5947 0.7373; 0.1589 0.0947 0.7373; 0.6956 0.9783 0.7013; 0.8074 0.4783 0.7013; 0.3479 0.3430 0.6560; 0.1552 0.8430 0.6560; 0.6553 0.6807 0.6075; 0.8477 0.1807 0.6075; 0.3083 0.0503 0.5655; 0.1947 0.5503 0.5655; 0.8473 0.9192 0.5257; 0.6557 0.4192 0.5257; 0.3473 0.7497 0.4743; 0.1557 0.2497 0.4743; 0.6947 0.1187 0.4345; 0.8083 0.6187 0.4345; 0.1553 0.9883 0.3925; 0.3477 0.4883 0.3925; 0.6551 0.8260 0.3440; 0.8478 0.3259 0.3440; 0.3074 0.1907 0.2987; 0.1956 0.6907 0.2987; 0.6589 0.5743 0.2627; 0.8441 0.0743 0.2627", "Al": "0.4754 0.2671 0.7219; 0.0276 0.7671 0.7219; 0.5050 0.6951 0.6722; 0.9980 0.1951 0.6722; 0.0014 0.8336 0.5931; 0.5016 0.3336 0.5931; 0.0037 0.2664 0.5386; 0.4993 0.7664 0.5386; 0.5037 0.4026 0.4614; 0.9993 0.9026 0.4614; 0.5014 0.8354 0.4069; 0.0016 0.3354 0.4069; 0.0050 0.9739 0.3278; 0.4980 0.4739 0.3278; 0.9754 0.4019 0.2781; 0.5276 0.9019 0.2781"}}, "run_times": ["a crystal's r²SCAN+rVV10 relaxation in VASP, with steps from PET-MAD, 2 runs (10 atoms): 375 to 409 s each on 8 vCPUs (AMD EPYC).", "a search of the faces with the learned potential PET-MAD, 3 runs (40 atoms): 84 to 238 s each on 16 vCPUs (AMD EPYC).", "a film's r²SCAN+rVV10 relaxation in VASP, with steps from PET-MAD (40 atoms): 447 s on 16 vCPUs (Intel Xeon).", "relaxations with the learned potential PET-MAD, 2 runs (40 atoms): 16 to 33 s each on 8 vCPUs (AMD EPYC).", "a film's single points in VASP, in r²SCAN+rVV10, r²SCAN, PBEsol and the LDA, with Bader's charges by critic2 (40 atoms): 495 s on 16 vCPUs (AMD EPYC).", "a film's one-shot HSE06 single point in VASP, after one in r²SCAN+rVV10 (40 atoms): 391 s on 16 vCPUs (AMD EPYC).", "a crystal's single points in VASP, in r²SCAN+rVV10, r²SCAN, PBEsol and the LDA, with Bader's charges by critic2, 3 runs (10 atoms): 156 to 245 s each on 8 vCPUs (AMD EPYC, Intel Xeon).", "a crystal's one-shot HSE06 single point in VASP, after one in r²SCAN+rVV10, 2 runs (10 atoms): 186 to 226 s each on 16 vCPUs (AMD EPYC).", "a crystal's one-shot HSE06 single point in VASP, after one in r²SCAN+rVV10 (10 atoms): 212 s on 8 vCPUs (AMD EPYC)."]}